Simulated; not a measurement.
{"formula": "Cu2ZrTeSeS", "space_group": "C2/m", "property": "Seebeck coefficient against doping and temperature", "of": {"carriers": "electrons"}, "method": {"name": "Boltzmann equation at a constant relaxation time, on r²SCAN's bands with spin–orbit coupling", "program": "The DFT code and BoltzTraP2 26.3.1", "known_error": "In our tests on 18 doped crystals with gaps under 1 eV in r²SCAN, it missed 76 measured coefficients by 24 μV/K in the median, and nine in ten by under 100. Our checks add no k-points between the lines that a note describes, so a value can occasionally be off by several times what they show, above all where many bands cross near an edge, as in a supercell."}, "notes": ["The undoped values hang on the gap, and the coefficient above all on the assumption that electrons and holes have the same relaxation time. At 300 K they hold only for a perfect crystal, since a real one's defects can outnumber so few carriers.", "Each mass is that of one parabolic band with as many electrons and the same conductivity or Seebeck coefficient. Those are of the electrons alone, and count the undoped crystal's own among them.", "The values without an axis are for grains of all orientations side by side. In so low a symmetry the axes are the conductivity's principal ones, which are found anew at each doping and temperature.", "While one sign of carrier conducts, the coefficient depends on how the relaxation time changes with energy, and not on its length. The second set of values has scattering in proportion to the density of states, which in doped crystals missed measurements by more, nearly always falling short, and sometimes had the wrong sign.", "The highest power factor is sought among the dopings of 10¹⁷ to 10²¹ per cm³ that give the coefficient the carriers' own sign, and leave the Fermi level within 0.5 eV of the gap.", "Doping only moves the Fermi level in the static crystal's bands, which is crude at 10²¹ per cm³. Phonon drag and polarons are left out, and whether the crystal can be so doped or so heated isn't calculated.", "The remaining notes are on the crystal's structure and ground state.", "r²SCAN puts Cu's and Ag's filled d levels too high, so such a compound's gap is typically 0.6 to 1.1 eV too narrow, and can close."], "caution": "Some of these results are doubtful; see the notes after them.", "structure": {"cell": {"a": 19.474, "b": 3.951, "c": 7.251, "beta": 99.82}, "sites": [["Cu", "4i", 0.0435, 0, 0.1631], ["Cu", "4i", 0.289, 0, 0.5767], ["Zr", "4i", 0.3622, 0, 0.9545], ["Te", "4i", 0.2511, 0, 0.2196], ["Se", "4i", 0.4162, 0, 0.6553], ["S", "4i", 0.0787, 0, 0.869]], "relaxed_in": "r²SCAN", "starting_structure": "a calculated one from the Open Quantum Materials Database"}, "values": {"net_doping_per_cm3": [1e+18, 1e+19, 1e+20, 1e+21], "seebeck_coefficient_microvolt_per_K": {"300 K": [-484, -304, -128, -17], "600 K": [117, -222, -202, -48], "900 K": [117, 49, -208, -84]}, "seebeck_coefficient_with_scattering_by_density_of_states_microvolt_per_K": {"300 K": [-418, -260, -88, -11], "600 K": [250, -30, -145, -12], "900 K": [203, 182, -91, -26]}, "seebeck_coefficient_by_axis_microvolt_per_K": {"best conducting": {"300 K": [-480, -303, -128, -20], "600 K": [146, -203, -206, -45], "900 K": [131, 67, -205, -75]}, "second": {"300 K": [-501, -307, -128, -19], "600 K": [231, -358, -195, -56], "900 K": [214, 169, -239, -94]}, "third": {"300 K": [null, null, null, null], "600 K": [-312, null, null, null], "900 K": [-237, -272, null, null]}}, "conductivity_over_relaxation_time_1e18_per_ohm_m_s": {"300 K": [0.035, 0.34, 3.3, 23], "600 K": [0.35, 0.42, 3.1, 21], "900 K": [1.5, 1.4, 2.8, 18]}, "conductivity_over_relaxation_time_by_axis_1e18_per_ohm_m_s": {"best conducting": {"300 K": [0.07, 0.69, 6.6, 53], "600 K": [0.77, 0.87, 6.2, 46], "900 K": [3.4, 3.1, 5.8, 38]}, "second": {"300 K": [0.024, 0.24, 2.4, 13], "600 K": [0.17, 0.24, 2.1, 12], "900 K": [0.8, 0.67, 1.8, 11]}, "third": {"300 K": [null, null, null, null], "600 K": [0.097, null, null, null], "900 K": [0.36, 0.43, null, null]}}, "undoped_seebeck_coefficient_microvolt_per_K": {"300 K": 281, "600 K": 164, "900 K": 123}, "undoped_seebeck_coefficient_with_scattering_by_density_of_states_microvolt_per_K": {"300 K": 441, "600 K": 268, "900 K": 204}, "undoped_seebeck_coefficient_by_axis_microvolt_per_K": {"best conducting": {"300 K": 323, "600 K": 189, "900 K": 137}, "second": {"300 K": 418, "600 K": 261, "900 K": 218}, "third": {"300 K": -359, "600 K": -281, "900 K": -232}}, "undoped_conductivity_over_relaxation_time_1e18_per_ohm_m_s": {"300 K": 0.0084, "600 K": 0.37, "900 K": 1.6}, "undoped_conductivity_over_relaxation_time_by_axis_1e18_per_ohm_m_s": {"best conducting": {"300 K": 0.019, "600 K": 0.83, "900 K": 3.5}, "second": {"300 K": 0.0043, "600 K": 0.19, "900 K": 0.81}, "third": {"300 K": 0.0021, "600 K": 0.088, "900 K": 0.35}}, "undoped_carriers_of_each_sign_per_cm3": {"300 K": 6.6e+16, "600 K": 3.1e+18, "900 K": 1.5e+19}, "fermi_level_above_the_conduction_band_bottom_eV": {"300 K": [-0.09, -0.02, 0.06, 0.28], "600 K": [-0.16, -0.1, 0.03, 0.27], "900 K": [-0.18, -0.16, -0.03, 0.24]}, "conductivity_mass_in_electron_masses": {"300 K": [0.82, 0.82, 0.84, 1.2], "600 K": [0.89, 0.89, 0.92, 1.4], "900 K": [1.0, 1.0, 1.1, 1.6]}, "seebeck_mass_in_electron_masses": {"300 K": [1.1, 1.1, 1.1, 0.58], "600 K": [1.1, 1.1, 1.1, 0.8], "900 K": [1.1, 1.1, 1.1, 0.99]}, "highest_power_factor_over_relaxation_time_1e10_W_per_m_K2_s": {"300 K": 5.5, "600 K": 14, "900 K": 19}, "doping_at_that_power_factor_per_cm3": {"300 K": 9e+19, "600 K": 2e+20, "900 K": 3e+20}, "seebeck_coefficient_at_that_power_factor_microvolt_per_K": {"300 K": -136, "600 K": -150, "900 K": -154}, "gap_of_these_bands_eV": 0.29}, "ground_state": {"method": "r²SCAN", "program": "dft", "energy_above_hull_meV_per_atom": 33, "magnetic_order": "none"}, "notes_on_the_results": {"notes": ["The undoped crystal's own electrons and holes change the coefficient by 10 μV/K or more up to 10¹⁸ per cm³ at 300 K, up to 10¹⁹ at 600 K and up to 10²⁰ at 900 K, and the second set's often at heavier doping and lower temperature too. Those values, of which some even have their sign reversed, hang on the gap, and on giving electrons and holes the same relaxation time. r²SCAN usually makes a gap too narrow. HSE06 gives these bands a gap of 0.70 eV.", "The bands have a gap of 0.29 eV, against a gap of 0.33 eV without spin–orbit coupling.", "Within 0.3 eV of their bottom, the conduction bands have minima at the zone-boundary point k = (0, 0, 0.5) (one valley). Here k is in the reciprocal axes of the conventional cell. Valleys with a barrier of under 15 meV between them count as one. Where two bands cross, the interpolation can make the crossing look like a valley.", "The sums count the calculated bands' states within 1.2 eV of the band edges, with BoltzTraP2's limit on the Fermi function's argument (fd._FD_XMAX) set to 60. For the second set, our script finds the mean squared velocity at each energy in bins of 0.005 meV, on up to eight randomly shifted k-meshes.", "BoltzTraP2 interpolated the bands from 2,682 k-points that symmetry leaves distinct, and misses further points near the edges by about 1 meV. The crystal's lattice planes lie up to 9.6 Å apart, so each k-point near a band edge was put on a line of 16 across the zone, at right angles to those planes. As a check, the sums were repeated with lines of half as many, and with a Fourier series that is smoother from one line to the next, and on a coarser mesh of the interpolated bands, each time with other random shifts. That changes the given tables of Seebeck coefficients and conductivities by 5% or less, with a coefficient's size taken as at least 86 μV/K and at most 500. Any that it changes by over 5%, or doesn't give, is null, as is an axis's coefficient wherever its conductivity is. So is any mass or power factor that rests on one, or itself changes by over 10%, or whose best doping isn't settled."]}, "run_times": {"this_property": ["r²SCAN+SOC single point with band energies, 4 runs (12 atoms, 80 k-points): from 27 s (bands at 48 k-points) to 81 s (bands at 206 k-points) on 16 vCPUs (AMD EPYC), summing to 3.8 min.", "r²SCAN+SOC single point with band energies, 10 runs (12 atoms, 80 k-points): from 83 s (bands at 217 k-points) to 4.2 min (bands at 218 k-points) on 16 vCPUs (Intel Xeon), summing to 29 min.", "BoltzTraP2, band interpolation and Boltzmann transport, 2 runs (12 atoms, 10 bands, 2,682 irreducible k-points): 1.8 to 2.1 min each on 16 vCPUs (AMD EPYC).", "BoltzTraP2, band interpolation and Boltzmann transport, 2 runs (12 atoms, 10 bands): 57 s (1,352 irreducible k-points) and 61 s (2,682 irreducible k-points) on 4 vCPUs (Intel Xeon).", "BoltzTraP2, band interpolation and search for valleys (12 atoms, 10 bands, 513 irreducible k-points): 12 s on 4 vCPUs (AMD EPYC).", "Together these used 10 vCPU-hours."]}}